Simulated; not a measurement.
{"step": "Ti(C6H6)* → Ti(cyclo[CCHCHCHCHCH])* + H*", "abbreviations": {"C6H6": "benzene, C6H6"}, "face": "C54-TiSi₂(111)", "about": "Part of a network of reactions for the thermal atomic layer deposition of TiSi2 on itself. The slab was cut from the crystal at rev-vdW-DF2's lattice (a = 4.805, b = 8.267, c = 8.541 Å), and is 6.9 Å thick, with its lowest 42% of atoms held and Si outermost. In rev-vdW-DF2 it had the lowest surface energy of 26 endings of 9 low-index faces that aren't polar, each in its smallest cell, at chemical potentials midway between those of the film's equilibria with its two neighbouring solids. In rev-vdW-DF2's tests of this slab with Cl, CO and an adatom, a finer k-mesh than the energies' moved an energy of adsorption by up to 0.01 eV (1.1%), a wider cell (where the site was the same) by 0.006 eV (0.5%), and more held layers by 0.04 eV (3.5%), where the percentages are of those energies' mean size. The film is taken to be this form of the crystal, though it may grow in another, or be amorphous.", "method": "Plane-wave PAW DFT in our DFT code. rev-vdW-DF2 made the structures and vibrations, from starts that learned potentials proposed, and r²SCAN+rVV10, optB88-vdW and RPBE are single points on those structures. optB88-vdW is close kin to rev-vdW-DF2, so their agreement shows little, and RPBE has no dispersion, so it binds large fragments too weakly. A star marks what is adsorbed. Each fragment is alone in its cell on a clean face, where a film that grows is crowded and rough. Energies are electronic, with no zero-point energy unless they say so. The slab is Ti24Si48, with its lowest 30 atoms held, in a cell of 1.36 nm² by 22.5 Å, with a dipole correction. Its k-mesh is 2×2 shifted for structures and 3×3 for energies, which are extrapolated from a Gaussian smearing of 0.2 eV. Each energy had a search for lower electronic states. rev-vdW-DF2's also tested for a magnet, and the other methods have spin only where it found one. Wavenumbers are with the slab held still, so by the reduced mass the stretch of a bond to one of its atoms is too low, by up to about half where that atom is much the lighter. Reactants and products are each at their lowest found, and apart, from runs that aren't among those timed here. Atoms count as bonded within 1.22 times the sum of their covalent radii plus 0.1 Å, and hollows of different stacking aren't told apart.", "search": "The learned potential PET-MAD began 18 scans and 40 guesses with the bonds half made, and refined the lowest, which it also tried at 24 other places. Another learned potential climbed from 32 copies of the lowest tops. DFT tried 4 of the lowest paths, and a lower one may exist. Moves between sites and conformers are taken to be faster than the step. One calculator jumped between all these structures, which is the likely cause of any warning on its trajectory's energy.", "known_errors": ["Against 15 barriers of small molecules on Ru, Rh, Ir and NiAl, derived from measurements (three are those of functionals that match molecular beams, one of them RPBE), the mean absolute error was 0.41 eV (46% of the mean size) in rev-vdW-DF2, 0.50 (55%) in r²SCAN+rVV10, 0.35 (39%) in optB88-vdW and 0.16 (18%) in RPBE. On average rev-vdW-DF2 put the 7 from the gas 0.56 eV (77%) too low, the 5 splittings on the surface 0.29 eV (31%) too low and the 3 recombinations 0.28 eV (22%) too high. In rev-vdW-DF2, 29 differences between them of over 0.2 eV (0.87 on average) were 58% off, and 86% had the right sign. So rev-vdW-DF2 missed our pass mark (0.2 eV and 25%, with differences under 50% off and 85% right in sign). RPBE met it. Trends between faces are barely tested. No measured case had a halogen, a precursor or a large ligand, or was on Mo or a silicide.", "In all 26 whole reactions that were checked against tabulated enthalpies (of metal halides, carbonyls and RuO₄), all four methods put the way from the gaseous precursor to the film too far uphill, by a mean 1.6 to 1.9 eV a molecule (47% to 57% of the mean size). Their spread doesn't show this error, and how it's shared among the steps is unknown.", "A random 162 steps were searched again on PET-MAD alone, about three times as hard and from another seed. In rev-vdW-DF2 its top was over 0.1 eV lower (about 14% of a typical barrier) in 24, and that much higher in 11. Only 10 of the lower ones were converged saddles that lead to the products, and those were at most 0.5 eV lower.", "As a test of the program alone, VASP made r²SCAN+rVV10 single points on the same structures for 1099 steps of smaller fragments without spin. Its barriers differed from our DFT code's by a mean 0.004 eV (0.6% of their mean size), and by at most 0.03."], "outcome": "The top is a saddle that was converged on DFT's forces, with a negative curvature along its mode. DFT relaxations from its two sides gave the structures before and after it. Those could stop at 0.05 eV/Å, so either may be a shelf and no true minimum.", "top_above_the_reactants_eV": {"rev-vdW-DF2": 1.84, "r²SCAN+rVV10": 1.97, "optB88-vdW": 1.93, "RPBE": 2.08, "range": "0.24 eV, 12% of their mean size (0.13 eV without RPBE)"}, "reaction_energy_eV": {"rev-vdW-DF2": 0.49, "r²SCAN+rVV10": 0.53, "optB88-vdW": 0.52, "RPBE": 0.63, "range": "0.14 eV, 26% of their mean size (0.04 eV without RPBE)", "signs": "agree"}, "rates": {"about": "By transition-state theory, at kT/h over the highest in free energy of the top and the two sides, with no tunnelling, diffusion or count of equivalent paths. Where two fragments meet, a constant is per site, and is to be multiplied by both coverages. The adsorbate's atoms vibrate harmonically on a rigid slab, with imaginary modes and those under 50 cm⁻¹ raised to that, which understates the entropy of what is loosely bound.", "°C": [200, 300, 400], "forward": {"rev-vdW-DF2_zero_point_change_to_the_top_eV": -0.19, "rev-vdW-DF2_prefactor_over_the_top_at_300_°C_per_s": "1.1e+12", "log10_rate_constant_per_s": {"rev-vdW-DF2": [-5.6, -2.5, -0.3], "r²SCAN+rVV10": [-6.9, -3.6, -1.2], "optB88-vdW": [-6.6, -3.3, -1.0], "RPBE": [-8.2, -4.6, -2.1], "range": [2.6, 2.1, 1.8], "range_without_RPBE": [1.3, 1.1, 0.9]}}, "backward": {"rev-vdW-DF2_zero_point_change_to_the_top_eV": -0.06, "rev-vdW-DF2_prefactor_over_the_top_at_300_°C_per_s": "7.7e+12", "log10_rate_constant_per_s": {"rev-vdW-DF2": [-0.9, 1.6, 3.3], "r²SCAN+rVV10": [-1.8, 0.8, 2.6], "optB88-vdW": [-1.6, 1.0, 2.8], "RPBE": [-2.0, 0.6, 2.5], "range": [1.1, 1.0, 0.8], "range_without_RPBE": [0.9, 0.8, 0.7]}}}, "in_rev-vdW-DF2": {"apart": {"Ti(C6H6)*": "Ti to 4 Si and 1 Ti", "Ti(cyclo[CCHCHCHCHCH])*": "Ti to 4 Si and 2 Ti; C to 1 Si", "H*": "H to 1 Si and 1 Ti"}, "along_the_path": {"before": {"eV_against_the_top_on_the_structures_mesh": -1.86, "parting_C2–H3_Å": 1.09, "bonded": "Ti to 4 Si and 1 Ti"}, "top": {"eV_against_the_top_on_the_structures_mesh": 0.0, "parting_C2–H3_Å": 1.89, "bonded": "Ti to 4 Si and 2 Ti; C to 1 Ti; H to 1 Si and 1 Ti"}, "after": {"eV_against_the_top_on_the_structures_mesh": -0.07, "parting_C2–H3_Å": 2.69, "bonded": "Ti to 4 Si and 2 Ti; C to 1 Ti; H to 1 Si and 1 Ti"}}, "at_the_top": {"bonds_to_the_slab_Å": {"Ti1–Si(s)": [2.63, 2.73, 2.79, 2.82], "Ti1–Ti(s)": [2.75, 3.18], "C2–Ti(s)": [2.34], "H3–Si(s)": [1.66], "H3–Ti(s)": [1.91]}, "own_bonds_Å": {"Ti1–C2": 2.21, "Ti1–C4": 2.37, "C2–C4": 1.44, "Ti1–C6": 2.42, "C4–C6": 1.41, "Ti1–C8": 2.38, "C6–C8": 1.42, "Ti1–C10": 2.44, "C8–C10": 1.42, "Ti1–C12": 2.38, "C2–C12": 1.44, "C10–C12": 1.41}, "bader_charge_e": -0.05, "bader_charges_e": {"Ti1": 1.21, "C2": -0.42, "C4": -0.15, "C6": -0.1, "C8": -0.14, "C10": -0.11, "C12": -0.13}, "work_function_eV": {"clean": 4.68, "with_it": 3.99}, "d_band_centre_of_the_bonded_atoms_when_clean_eV": 1.08, "largest_move_of_a_slab_atom_Å": 0.33, "wavenumbers_cm-1": "134i 84 103 142 165 179 244 289 301 348 433 451 574 596 639 752 837 864 891 919 941 967 990 997 1029 1123 1132 1184 1237 1313 1372 1387 1448 1463 3021 3032 3083 3090 3115", "structure_Å": "Ti1 0.00 0.00 0.82; C2 -2.00 -0.60 1.52; H3 -3.64 -1.26 0.84; C4 -1.78 0.63 2.24; H5 -2.52 1.44 2.17; C6 -0.62 0.84 3.01; H7 -0.41 1.83 3.41; C8 0.32 -0.20 3.17; H9 1.27 -0.03 3.68; C10 -0.04 -1.50 2.74; H11 0.61 -2.35 2.96; C12 -1.20 -1.70 1.97; H13 -1.44 -2.71 1.63; Ti(s) 0.20 0.09 -1.93; Ti(s) -2.73 -0.59 -0.70; Si(s) 1.88 1.60 -0.35; Si(s) -0.75 -2.14 -0.81; Si(s) -1.68 1.81 -0.10; Si(s) 1.50 -2.27 0.05; Si(s) -4.44 -2.43 -0.02"}}, "run_times": ["a search for a fragment's poses with the learned potential PET-MAD (85 atoms): 719 s on 16 vCPUs (AMD EPYC).", "a search for a step's saddles with the learned potential PET-MAD (85 atoms): 945 s on 16 vCPUs (AMD EPYC).", "rev-vdW-DF2 search for a saddle and its ends in our DFT code, with the learned potential PET-MAD choosing the steps, 2 runs (85 atoms): 497 to 769 s each on 16 vCPUs (AMD EPYC, Intel Xeon).", "rev-vdW-DF2 relaxation of a slab in our DFT code (72 atoms): 25 s on 16 vCPUs (AMD EPYC).", "rev-vdW-DF2 single point on a slab in our DFT code, with a search for lower electronic states, 3 runs (72 to 85 atoms): 15 to 255 s each on 16 vCPUs (AMD EPYC).", "r²SCAN+rVV10 single point on a slab in our DFT code, with a search for lower electronic states, 2 runs (72 to 85 atoms): 68 to 123 s each on 16 vCPUs (AMD EPYC).", "optB88-vdW single point on a slab in our DFT code, with a search for lower electronic states, 2 runs (72 to 85 atoms): 23 to 49 s each on 16 vCPUs (AMD EPYC).", "RPBE single point on a slab in our DFT code, with a search for lower electronic states, 2 runs (72 to 85 atoms): 28 to 31 s each on 16 vCPUs (AMD EPYC).", "searches for saddles and their ends with a learned potential, and not DFT (85 atoms): 21 s on one shared H100.", "rev-vdW-DF2 force constants of an adsorbate by finite differences in our DFT code, 3 runs (85 atoms): 282 to 365 s each on 16 vCPUs (AMD EPYC)."]}